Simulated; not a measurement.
{"formula": "Al2CO", "space_group": "R-3m", "property": "Seebeck coefficient against doping and temperature", "of": {"carriers": "electrons"}, "method": {"name": "Boltzmann equation at a constant relaxation time, on HSE06's bands with spin–orbit coupling, as our own script fitted them to its levels and r²SCAN's", "program": "The DFT code and BoltzTraP2 26.3.1", "known_error": "In our only tests with gaps over 1 eV in r²SCAN, on three oxides and TiCoSb, whose gaps reach 2.2 eV, it fell short of all 14 measured coefficients, typically by a third. Our checks add no k-points between the lines that a note describes, so a value can occasionally be off by several times what they show, above all where many bands cross near an edge, as in a supercell."}, "notes": ["Each mass is that of one parabolic band with as many electrons and the same conductivity or Seebeck coefficient.", "The values without an axis are for grains of all orientations side by side.", "While one sign of carrier conducts, the coefficient depends on how the relaxation time changes with energy, and not on its length. The second set of values has scattering in proportion to the density of states, which in doped crystals missed measurements by more, nearly always falling short, and sometimes had the wrong sign.", "The highest power factor is sought among the dopings of 10¹⁷ to 10²¹ per cm³ that give the coefficient the carriers' own sign, and leave the Fermi level within 0.5 eV of the gap.", "Doping only moves the Fermi level in the static crystal's bands, which is crude at 10²¹ per cm³. Phonon drag and polarons are left out, and whether the crystal can be so doped or so heated isn't calculated.", "The remaining notes are on the crystal's structure and ground state.", "The gap in r²SCAN is typically 20 to 30% too narrow, by our tests."], "caution": "Some of these results are doubtful; see the notes after them.", "structure": {"cell": {"a": 3.063, "c": 29.256}, "sites": [["Al", "3a", 0, 0, 0], ["Al", "3b", 0, 0, 0.5], ["Al", "6c", 0, 0, 0.2374], ["C", "6c", 0, 0, 0.1225], ["O", "6c", 0, 0, 0.3019]], "relaxed_in": "r²SCAN", "starting_structure": "a calculated one from the Alexandria database"}, "values": {"net_doping_per_cm3": [1e+18, 1e+19, 1e+20, 1e+21], "seebeck_coefficient_microvolt_per_K": {"300 K": [-347, -163, -46, null], "600 K": [-437, -244, -88, null], "900 K": [-491, -296, -123, null]}, "seebeck_coefficient_with_scattering_by_density_of_states_microvolt_per_K": {"300 K": [-303, -125, -26, null], "600 K": [-390, -199, -55, null], "900 K": [-441, -246, -82, null]}, "seebeck_coefficient_by_axis_microvolt_per_K": {"a": {"300 K": [-348, -164, -46, null], "600 K": [-438, -245, -89, null], "900 K": [-493, -297, -125, null]}, "c": {"300 K": [-347, -163, -45, null], "600 K": [-436, -243, -86, null], "900 K": [-489, -294, -120, null]}}, "conductivity_over_relaxation_time_1e18_per_ohm_m_s": {"300 K": [0.09, 0.89, 8.2, null], "600 K": [0.087, 0.86, 8.0, null], "900 K": [0.084, 0.83, 7.9, null]}, "conductivity_over_relaxation_time_by_axis_1e18_per_ohm_m_s": {"a": {"300 K": [0.071, 0.7, 6.6, null], "600 K": [0.069, 0.68, 6.5, null], "900 K": [0.067, 0.67, 6.4, null]}, "c": {"300 K": [0.13, 1.3, 11, null], "600 K": [0.12, 1.2, 11, null], "900 K": [0.12, 1.2, 11, null]}}, "undoped_seebeck_coefficient_microvolt_per_K": {"900 K": -486}, "undoped_seebeck_coefficient_with_scattering_by_density_of_states_microvolt_per_K": {"900 K": -955}, "undoped_seebeck_coefficient_by_axis_microvolt_per_K": {"a": {"900 K": -172}, "c": {"900 K": -1065}}, "undoped_conductivity_over_relaxation_time_1e18_per_ohm_m_s": {"900 K": 0.00014}, "undoped_conductivity_over_relaxation_time_by_axis_1e18_per_ohm_m_s": {"a": {"900 K": 0.00014}, "c": {"900 K": 0.00015}}, "undoped_carriers_of_each_sign_per_cm3": {"900 K": 1200000000000000.0}, "fermi_level_above_the_conduction_band_bottom_eV": {"300 K": [-0.04, 0.04, 0.23, null], "600 K": [-0.13, 0.0, 0.22, null], "900 K": [-0.25, -0.06, 0.2, null]}, "conductivity_mass_in_electron_masses": {"300 K": [0.31, 0.32, 0.35, null], "600 K": [0.33, 0.33, 0.35, null], "900 K": [0.34, 0.34, 0.36, null]}, "seebeck_mass_in_electron_masses": {"300 K": [0.32, 0.32, 0.33, null], "600 K": [0.32, 0.32, 0.33, null], "900 K": [0.33, 0.33, 0.33, null]}, "highest_power_factor_over_relaxation_time_1e10_W_per_m_K2_s": {"300 K": 2.4, "600 K": 6.7, "900 K": 12}, "doping_at_that_power_factor_per_cm3": {"300 K": 2e+19, "600 K": 4e+19, "900 K": 8e+19}, "seebeck_coefficient_at_that_power_factor_microvolt_per_K": {"300 K": -134, "600 K": -134, "900 K": -138}, "gap_of_these_bands_eV": 1.76}, "ground_state": {"method": "r²SCAN", "program": "dft", "energy_above_hull_meV_per_atom": 85, "magnetic_order": "none"}, "notes_on_the_results": {"notes": ["The bands are r²SCAN's, corrected by a fit to HSE06's own levels at 62 k-points. Near the edges the fit misses a point that is left out of it by about 1 meV, on average.", "The bands have a gap of 1.76 eV, against a gap of 1.21 eV in r²SCAN with spin–orbit coupling.", "Within 0.3 eV of their bottom, the conduction bands have minima at Γ (one valley).", "The sums count the calculated bands' states within 1.2 eV of the band edges, with BoltzTraP2's limit on the Fermi function's argument (fd._FD_XMAX) set to 60. For the second set, our script finds the mean squared velocity at each energy in bins of 0.005 meV, on up to eight randomly shifted k-meshes.", "BoltzTraP2 interpolated the bands from 223 k-points that symmetry leaves distinct, and misses further points near the edges by about 1 meV. The crystal's lattice planes lie up to 9.8 Å apart, so each k-point near a band edge was put on a line of 12 across the zone, at right angles to those planes. As a check, the sums were repeated with lines of half as many, and with a Fourier series that is smoother from one line to the next, each time with other random shifts. That changes the given tables of Seebeck coefficients and conductivities by 1% or less, with a coefficient's size taken as at least 86 μV/K and at most 500.", "The undoped values hang on the gap, and the coefficient above all on the assumption that electrons and holes have the same relaxation time. At 900 K they hold only for a perfect crystal, since a real one's defects can outnumber so few carriers. At 300 and 600 K so few carriers cross the gap that they aren't given.", "A null Seebeck coefficient at one doping is where the Fermi level would lie over 0.5 eV beyond the gap, which wasn't calculated."]}, "run_times": {"this_property": ["r²SCAN+SOC single point with band energies, 3 runs (8 atoms, 128 k-points): from 5 s (bands at 49 k-points) to 7 s (bands at 72 k-points) on 16 vCPUs (AMD EPYC), summing to 17 s.", "r²SCAN+SOC single point with band energies (8 atoms, 128 k-points, bands at 14 k-points): 7 s on 4 vCPUs (AMD EPYC).", "Gaussian-process model of a hybrid's correction to the bands, 3 runs: 1 s each on 4 vCPUs (Intel Xeon), summing to 3 s.", "HSE06+SOC single point with band energies, 2 runs (8 atoms, 100 k-points, light settings): 31 s (bands at 20 k-points) and 38 s (bands at 28 k-points) on 16 vCPUs (AMD EPYC).", "r²SCAN+SOC single point with band energies (8 atoms, 128 k-points, bands at 75 k-points): 29 s on 16 vCPUs (Intel Xeon).", "BoltzTraP2, band interpolation and Boltzmann transport, 3 runs (8 atoms, 5 bands): from 12 s (178 irreducible k-points) to 13 s (223 irreducible k-points) on 4 vCPUs (AMD EPYC), summing to 38 s.", "BoltzTraP2, band interpolation and search for valleys (8 atoms, 5 bands, 154 irreducible k-points): 8 s on 4 vCPUs (AMD EPYC).", "Together these used 34 vCPU-minutes."]}}